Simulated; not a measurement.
{"formula": "Ta2Te", "space_group": "P4/nmm", "property": "shifts of the vibrations at Γ with pressure", "method": {"name": "harmonic modes at Γ, from force constants by displacements in r²SCAN+rVV10, in cells with 2% less and more volume, with the shape and atoms relaxed", "program": "The DFT code, with our own scripts for the modes and their slopes", "known_error": "In our only test on a metal, Sb, the slope was nearly twice the measured one, while in 14 insulators without moments, half of 62 measured slopes, all under 10 cm⁻¹ per GPa, were met within 0.4."}, "notes": ["A Grüneisen parameter is −d ln ν/d ln V, and a slope is that times the frequency over the bulk modulus, both at zero pressure and 0 K.", "Under 50 cm⁻¹ neither a Grüneisen parameter nor a slope counts as a value, since a small error in the forces can change them much.", "In our tests, two codes' Grüneisen parameters differed by up to 0.15 for lines above 170 cm⁻¹, and mostly by up to 0.4 for those from 90 to 150, and none under 90 was compared. For a line near 90 cm⁻¹ that pressure softens fast, they were −5.9 and −4.4.", "In our tests on 20 non-magnetic metals in r²SCAN, 1.5 times the k-points along each axis changed the highest line's Grüneisen parameter by 3% or less in 18, and by 10 and 14% in the other two.", "The k-points can move a metal's low modes far: in our tests a denser mesh raised one by half in one metal, and made a large imaginary one real in another.", "The values leave out spin–orbit coupling."], "caution": "Some of these results are doubtful; see the notes after them.", "values": {"highest_mode_slope_cm-1_per_GPa": 1.9, "highest_mode_gruneisen_parameter": 0.62, "least_gruneisen_parameter_of_modes_from_50_cm-1": 0.46, "modes": [{"frequency_cm-1": 24, "symmetry": "Eg", "allowed_in": "Raman", "gruneisen_parameter": null, "slope_cm-1_per_GPa": null, "kinetic_energy_and_motion": "Ta 61%, Te 39%"}, {"frequency_cm-1": 72, "symmetry": "Eu", "allowed_in": "infrared", "gruneisen_parameter": 2.1, "slope_cm-1_per_GPa": 2.5, "kinetic_energy_and_motion": "Ta 82%, Te 18%"}, {"frequency_cm-1": 98, "symmetry": "A1g", "allowed_in": "Raman", "gruneisen_parameter": 1.6, "slope_cm-1_per_GPa": 2.6, "kinetic_energy_and_motion": "Ta 53%, Te 47%"}, {"frequency_cm-1": 129, "symmetry": "Eu", "allowed_in": "infrared", "gruneisen_parameter": 1.2, "slope_cm-1_per_GPa": 2.5, "kinetic_energy_and_motion": "Te 56%, Ta 44%; stretches Ta–Te"}, {"frequency_cm-1": 133, "symmetry": "Eg", "allowed_in": "Raman", "gruneisen_parameter": 1.2, "slope_cm-1_per_GPa": 2.7, "kinetic_energy_and_motion": "Te 56%, Ta 44%; stretches Ta–Te"}, {"frequency_cm-1": 147, "symmetry": "A2u", "allowed_in": "infrared", "gruneisen_parameter": 0.9, "slope_cm-1_per_GPa": 2.2, "kinetic_energy_and_motion": "Te 72%, Ta 28%; stretches Ta–Te"}, {"frequency_cm-1": 149, "symmetry": "Eg", "allowed_in": "Raman", "gruneisen_parameter": 0.9, "slope_cm-1_per_GPa": 2.3, "kinetic_energy_and_motion": "Ta 96%"}, {"frequency_cm-1": 156, "symmetry": "A1g", "allowed_in": "Raman", "gruneisen_parameter": 1.1, "slope_cm-1_per_GPa": 2.9, "kinetic_energy_and_motion": "Ta 54%, Te 46%; stretches Ta–Te"}, {"frequency_cm-1": 175, "symmetry": "A2u", "allowed_in": "infrared", "gruneisen_parameter": 0.46, "slope_cm-1_per_GPa": 1.3, "kinetic_energy_and_motion": "Ta 98%"}, {"frequency_cm-1": 184, "symmetry": "A1g", "allowed_in": "Raman", "gruneisen_parameter": 0.62, "slope_cm-1_per_GPa": 1.9, "kinetic_energy_and_motion": "Ta 92%"}], "bulk_modulus_GPa": 61, "percent_change_of_axes_for_1_percent_of_volume": {"a": 0.12, "c": 0.76}}, "structure": {"origin_choice": 2, "cell": {"a": 3.447, "c": 10.876}, "sites": [["Ta", "2c", 0.25, 0.25, 0.0704], ["Ta", "2c", 0.25, 0.25, 0.7891], ["Te", "2c", 0.25, 0.25, 0.3513]], "relaxed_in": "r²SCAN+rVV10", "starting_structure": "a calculated one, made by putting other elements into a structure from the Materials Project or the Crystallography Open Database and relaxing it with the learned potential PET-OMat"}, "ground_state": {"method": "r²SCAN+rVV10", "program": "dft", "energy_above_hull_meV_per_atom": 2, "magnetic_order": "none"}, "notes_on_the_results": {"notes": ["If it's really a metal, free electrons largely hide the infrared lines.", "A separate calculation of its harmonic spectrum, by frozen waves, found no imaginary mode at its own wavevectors."]}, "run_times": {"this_property": ["r²SCAN+rVV10 relaxation in a fixed cell, 7 runs (6 atoms, 726 k-points): from 5 s (3 steps) to 10 s (1 step) on 16 vCPUs, summing to 54 s.", "r²SCAN+rVV10 finite-difference Γ-point phonons with their ground state, 3 runs (6 atoms, 726 k-points): 69 s to 1.8 min each on 16 vCPUs (AMD EPYC), summing to 4.2 min.", "Together these used 82 vCPU-minutes."]}}